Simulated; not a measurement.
{"formula": "Ca2Ag3Al", "space_group": "Fmmm", "property": "plasma frequency and Fermi velocity", "method": {"name": "r²SCAN", "program": "The DFT code and BoltzTraP2 26.3.1", "known_error": "In our tests on 28 metals, its plasma frequencies missed the measured ones by 13% in the median and were mostly too high, most of all in the magnets Fe and FeSn, at 1.7 and 2.6 times the measured."}, "notes": ["BoltzTraP2 interpolated the bands from 6503 irreducible k-points. The sums over the Fermi surface are at 300 K, without spin–orbit coupling. The plasma frequency is Drude's, unscreened. All electrons are taken to have one mean free path λ, which isn't calculated. Correlations that make electrons heavier are left out."], "structure": {"cell": {"a": 7.361, "b": 9.333, "c": 16.212}, "sites": [["Ca", "8f", 0.25, 0.25, 0.25], ["Ca", "8g", 0.2441, 0, 0], ["Ag", "8i", 0, 0, 0.1717], ["Ag", "16m", 0, 0.241, 0.4142], ["Al", "8i", 0, 0, 0.333]], "relaxed_in": "r²SCAN", "starting_structure": "a calculated one from the Alexandria database"}, "values": {"plasma_frequency_eV": 4.62, "rms_fermi_velocity_1e5_m_per_s": 5.16, "resistivity_times_mean_free_path_1e-16_ohm_m2": 14.9, "lowest_plasma_frequency_eV": 4.36, "highest_plasma_frequency_eV": 4.79, "resistivity_times_mean_free_path_along_best_axis_1e-16_ohm_m2": 13.6, "resistivity_times_mean_free_path_along_worst_axis_1e-16_ohm_m2": 15.8}, "ground_state": {"method": "r²SCAN", "program": "dft", "energy_above_hull_meV_per_atom": 69, "magnetic_order": "none"}, "notes_on_the_results": {"notes": ["The plasma frequency is 4.79 eV along a, 4.68 along b and 4.36 along c, with a root mean square of 4.62. On their own k-mesh, these sums have 0.71 states per eV and atom at the Fermi level.", "The resistivity times λ is 13.6 × 10⁻¹⁶ Ω m² along b, 15.5 along c and 15.8 along a, with a harmonic mean of 14.9.", "The remaining notes are on the crystal's structure and ground state.", "The crystal lies 69 meV per atom above another structure of this formula, one from Alexandria in space group P6_3/mmc."]}, "run_times": {"this_property": ["r²SCAN single point with band energies, 19 runs (12 atoms, 189 k-points): from 6 s (bands at 56 k-points) to 81 s (bands at 861 k-points) on 16 vCPUs, summing to 14 min.", "BoltzTraP2, band interpolation and Boltzmann transport, 5 runs (12 atoms): from 6 s (6 bands, 56 irreducible k-points) to 45 s (7 bands, 2,357 irreducible k-points) on 4 vCPUs (AMD EPYC), summing to 78 s.", "BoltzTraP2, band interpolation and Boltzmann transport (12 atoms, 7 bands, 6,503 irreducible k-points): 3.0 min on 32 vCPUs (AMD EPYC).", "Together these used 5.5 vCPU-hours."]}}